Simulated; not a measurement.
{"formula": "RbTlSe", "space_group": "P2_1/m", "property": "Bader charges", "method": {"name": "r²SCAN+rVV10, with Bader's analysis of the density", "program": "our DFT code", "known_error": "In our tests on over 100 crystals, our DFT code's and VASP's mean charges of an element differed by 0.01 e in the median, and by about 0.3 e at most, in perchlorates, where our DFT code's match a calculation with all the electrons."}, "notes": ["A Bader charge is not an oxidation state: in a salt it's usually smaller, and in an alloy it also counts how the atoms share the space.", "Our own script averages the atoms' charges, and gives any maximum of the density on a bond between two like atoms of a non-metal or metalloid to those atoms.", "The values leave out spin–orbit coupling.", "The remaining notes are on the crystal's structure and ground state.", "The gap in r²SCAN+rVV10 is typically 20 to 30% too narrow, by our tests.", "With spin–orbit coupling a gap in r²SCAN+rVV10 is usually too narrow, so it needn't be nearer the real one than the gap without."], "structure": {"cell": {"a": 6.682, "b": 4.588, "c": 7.858, "beta": 114.27}, "sites": [["Rb", "2e", 0.2047, 0.25, 0.3883], ["Tl", "2e", 0.2352, 0.25, 0.9262], ["Se", "2e", 0.6426, 0.25, 0.2641]], "relaxed_in": "r²SCAN+rVV10", "starting_structure": "a calculated one from the Open Quantum Materials Database"}, "values": {"mean_charges_e": {"Rb": 0.78, "Tl": 0.32, "Se": -1.1}, "mean_basin_volumes_Å3": {"Rb": 29.7, "Tl": 38.1, "Se": 40.9}}, "ground_state": {"method": "r²SCAN+rVV10", "program": "our DFT code", "energy_above_hull_meV_per_atom": 13, "magnetic_order": "none"}, "notes_on_the_results": {"notes": ["The remaining notes are on the crystal's structure and ground state.", "The crystal lies 13 meV per atom above another structure of this formula, one built by analogy in space group Pnma."]}, "run_times": {"this_property": ["Our DFT code, r²SCAN+rVV10 single point with Bader charges (6 atoms, 168 k-points): 27 s on 4 vCPUs (Intel Xeon)."]}}